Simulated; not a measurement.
{"formula": "BaMgPtGa2", "space_group": "Imm2", "property": "plasma frequency and Fermi velocity", "method": {"name": "r²SCAN", "program": "The DFT code and BoltzTraP2 26.3.1", "known_error": "In our tests on 28 metals, its plasma frequencies missed the measured ones by 13% in the median and were mostly too high, most of all in the magnets Fe and FeSn, at 1.7 and 2.6 times the measured."}, "notes": ["BoltzTraP2 interpolated the bands from 724 irreducible k-points. The sums over the Fermi surface are at 300 K, without spin–orbit coupling. The plasma frequency is Drude's, unscreened. All electrons are taken to have one mean free path λ, which isn't calculated. Correlations that make electrons heavier are left out."], "values": {"plasma_frequency_eV": 4.19, "rms_fermi_velocity_1e5_m_per_s": 6.17, "resistivity_times_mean_free_path_1e-16_ohm_m2": 18.7, "lowest_plasma_frequency_eV": 3.78, "highest_plasma_frequency_eV": 4.58, "resistivity_times_mean_free_path_along_best_axis_1e-16_ohm_m2": 16.9, "resistivity_times_mean_free_path_along_worst_axis_1e-16_ohm_m2": 21.1}, "structure": {"cell": {"a": 4.571, "b": 4.534, "c": 10.968}, "sites": [["Ba", "2a", 0, 0, 0], ["Mg", "2b", 0, 0.5, 0.2514], ["Pt", "2a", 0, 0, 0.3763], ["Ga", "2a", 0, 0, 0.6078], ["Ga", "2b", 0, 0.5, 0.7552]], "relaxed_in": "r²SCAN", "starting_structure": "a calculated one from the Alexandria database"}, "ground_state": {"method": "r²SCAN", "program": "dft", "energy_above_hull_meV_per_atom": 77, "magnetic_order": "none"}, "notes_on_the_results": {"notes": ["The plasma frequency is 4.58 eV along c, 4.17 along a and 3.78 along b, with a root mean square of 4.19. On their own k-mesh, these sums have 0.40 states per eV and atom at the Fermi level.", "The resistivity times λ is 16.9 × 10⁻¹⁶ Ω m² along c, 18.7 along a and 21.1 along b, with a harmonic mean of 18.7."]}, "run_times": {"this_property": ["r²SCAN single point with band energies, 4 runs (5 atoms, 432 k-points): from 21 s (bands at 110 k-points) to 51 s (bands at 320 k-points) on 4 vCPUs (AMD EPYC), summing to 2.7 min.", "r²SCAN single point with band energies (5 atoms, 432 k-points, bands at 724 k-points): 14 s on 16 vCPUs (AMD EPYC).", "BoltzTraP2, band interpolation and Boltzmann transport, 3 runs (5 atoms, 4 bands): from 7 s (308 irreducible k-points) to 8 s (724 irreducible k-points) on 4 vCPUs (Intel Xeon), summing to 23 s.", "Together these used 16 vCPU-minutes."]}}